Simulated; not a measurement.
{"formula": "SrPtO3", "space_group": "P6_3mc", "property": "band gap under pressure", "method": {"name": "r²SCAN, from cells of slightly less and more volume with the shape and atoms relaxed, at 0 K", "program": "dft", "known_error": "In our tests of r²SCAN on nine mostly stiff crystals without moments, the gap's dE/d ln V was on average 1.0 eV from the measured one and its dE/dP 7 meV per GPa, though a soft crystal's error per GPa can be many times that."}, "notes": ["The slopes leave out spin–orbit coupling, which can change them.", "The remaining notes are on the crystal's structure and ground state.", "In our tests on compounds of Rh, Ir, Pd, Pt or Au with oxygen or a halogen, the gap in r²SCAN was typically 30 to 50% narrower than HSE06's, which may itself be too wide.", "With spin–orbit coupling a gap in r²SCAN is usually too narrow, so it needn't be nearer the real one than the gap without."], "caution": "Some of these results are doubtful; see the notes after them.", "structure": {"cell": {"a": 5.498, "c": 5.543}, "sites": [["Sr", "2b", "1/3", "2/3", 0], ["Pt", "2a", 0, 0, 0.0983], ["O", "6c", 0.1552, 0.8448, 0.346]], "relaxed_in": "r²SCAN", "starting_structure": "a calculated one from the Alexandria database"}, "values": {"gap_slope_with_pressure_meV_per_GPa": -9.7, "gap_slope_with_log_volume_eV": 0.62, "least_direct_gap_slope_with_log_volume_eV": -0.75, "hydrostatic_bulk_modulus_GPa": 64.5}, "ground_state": {"method": "r²SCAN", "program": "dft", "energy_above_hull_meV_per_atom": 67, "band_gap_eV": 2.33, "band_gap_with_spin_orbit_eV": 2.18, "magnetic_order": "none"}, "notes_on_the_results": {"notes": ["With 2% less and more volume (steps of 0.02 in ln V), and the shape and atoms relaxed, the pressure changes by +1.38 and −1.20 GPa, which is a bulk modulus of 64.5 GPa. Each 1% of volume changes a by 0.43% and c by 0.14%.", "The r²SCAN gap changes by −14 meV when squeezed and by +11 meV when stretched, so dE/d ln V is 0.62 eV and dE/dP is −9.7 meV per GPa.", "The least direct gap changes by +15 meV when squeezed and by −15 meV when stretched, so its dE/d ln V is −0.75 eV and its dE/dP is 11.7 meV per GPa.", "Its elastic constants didn't settle whether the structure is mechanically stable, and these results are for it with its symmetry kept.", "A slope of under 1 eV in the volume is within the method's error, so even its sign is unsure.", "The remaining notes are on the crystal's structure and ground state.", "The crystal lies 67 meV per atom above another structure of this formula, one built by analogy with a form of CaPtO₃, in space group Cmcm."]}, "run_times": {"this_property": ["r²SCAN relaxation in a fixed cell, 5 runs (10 atoms, 7×7×7 k-mesh): from 17 s (1 step) to 29 s (4 steps) on 4 vCPUs (Intel Xeon), summing to 1.9 min.", "r²SCAN single point with band energies, 3 runs (10 atoms, bands at 39 k-points): from 16 s to 17 s (both of those: 100 k-points) on 4 vCPUs (Intel Xeon), summing to 49 s.", "Together these used 11 vCPU-minutes."]}}